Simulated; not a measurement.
{"formula": "MgHg2CdTe4", "space_group": "I-42m", "property": "point defect", "of": {"defect": "interstitial H"}, "method": {"name": "HSE06 supercell at one k-point, with the atoms held where r²SCAN+rVV10 left them after a search in PBEsol, and corrected for its size", "program": "VASP 6.6.1, with our DFT code for the band gap and the permittivities, and pydefect 0.10.1 for the correction", "known_error": "Hydrogen's levels were 0.09 eV from measured ones on average in eight semiconductors."}, "notes": ["Charges from +1 to −1 were calculated, in a supercell of 48 atoms whose images lie 12.2 Å apart. There, at one mean-value k-point, away from Γ, VASP relaxed ten defect structures with PBEsol, and then, with r²SCAN+rVV10, the best at each charge that the defect held. A relaxation stops, often at its first step in the second functional, once it is predicted to gain under 4 meV more in the first or 8 meV in the second, and that gain is counted. One that runs out of steps may have up to 50 meV left. The size correction (after Kumagai and Oba) uses a static permittivity of 13.0 to 15.5 by axis.", "Only its likeliest places were calculated, so a lower one may have been missed. Only the nearest neighbours are listed, so longer bonds may be left out.", "A shallow level's depth isn't the hybrid's own, since the model takes its mass and permittivity from the study in r²SCAN.", "The remaining notes are on the crystal's structure and ground state.", "The ground state's two gaps alone don't show whether spin–orbit coupling has inverted the bands.", "Without spin–orbit coupling, a narrow gap in r²SCAN+rVV10 of a compound of Sb, Te, Hg or Tl can be too wide as well as too narrow.", "With spin–orbit coupling a gap in r²SCAN+rVV10 is usually too narrow, unless the bands are inverted, so it needn't be nearer the real one than the gap without."], "values": {"host_band_gap_eV": 1.11, "stable_charges": [1, 0], "transition_levels": [{"charges": "+1/0", "above_valence_band_eV": 1.11, "below_conduction_band_eV": 0.0, "kind": "shallow donor"}]}, "structure": {"cell": {"a": 6.513, "c": 12.954}, "sites": [["Mg", "2a", 0, 0, 0], ["Hg", "4d", 0, 0.5, 0.25], ["Cd", "2b", 0, 0, 0.5], ["Te", "8i", 0.2475, 0.2475, 0.1231]], "relaxed_in": "r²SCAN+rVV10", "starting_structure": "a calculated one from the Alexandria database"}, "ground_state": {"method": "r²SCAN+rVV10", "program": "our DFT code", "energy_above_hull_meV_per_atom": 11, "magnetic_order": "none"}, "notes_on_the_results": {"notes": ["VASP then ran HSE06 on two of the defect's structures and on the perfect cell, with the atoms held. Those are the states that were stable in r²SCAN or might become so, and the hybrid hasn't tested any other charge. The valence-band top is the perfect cell's highest level, moved by r²SCAN's step from its k-point to the true top, and the gap of 1.1 eV is HSE06's by our DFT code. These values leave out spin–orbit coupling, which narrows the ground state's gap by 0.24 eV.", "As the Fermi level rises through the gap, the defect's charge goes from +1 to 0. (+1/0) is shallow: no deeper state of its electron was found, and a hydrogen-like model with a calculated band mass of 0.093 free-electron masses binds it by under 0.01 eV. No negative state was found to be stable in the gap (though the crossing (+1/−1) lies only 0.07 eV inside the conduction band).", "Counting from the valence-band top, the study from r²SCAN+rVV10's energies, in the same gap, has (+1/−1) at 1.03 eV.", "At a charge of +1, it has 1 Te at 1.69 Å."]}, "run_times": {"this_property": ["Our DFT code, r²SCAN single point, 2 runs (8 atoms): 9 s (32 k-points) and 15 s (147 k-points) on 4 vCPUs (AMD EPYC).", "Our DFT code, r²SCAN single point with band energies, 3 runs (8 atoms, 75 k-points): from 11 s (bands at 3 k-points) to 27 s (bands at 61 k-points) on 4 vCPUs (AMD EPYC), summing to 50 s.", "Our DFT code, HSE06 single point (8 atoms, 75 k-points): 44 s on 16 vCPUs (AMD EPYC).", "Our DFT code, r²SCAN DFPT Γ-point phonons, permittivity and Born charges with their ground state (8 atoms, 147 k-points, further k-points of its own for the field's response): 89 s on 16 vCPUs (AMD EPYC).", "pydefect, finite-size charge corrections, 13 runs: 2 to 3 s each on 4 vCPUs, summing to 29 s.", "Its runs, timed or not, include those on the perfect crystal, and the semilocal search for the defect's structures."]}}